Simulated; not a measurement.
{"formula": "Ti3Ta2NbC6", "space_group": "C2/m", "property": "plasma frequency and Fermi velocity", "method": {"name": "r²SCAN", "program": "The DFT code and BoltzTraP2 26.3.1", "known_error": "In our tests on 28 metals, its plasma frequencies missed the measured ones by 13% in the median and were mostly too high, most of all in the magnets Fe and FeSn, at 1.7 and 2.6 times the measured."}, "notes": ["BoltzTraP2 interpolated the bands from 4069 irreducible k-points. The sums over the Fermi surface are at 300 K, without spin–orbit coupling. The plasma frequency is Drude's, unscreened. All electrons are taken to have one mean free path λ, which isn't calculated. Correlations that make electrons heavier are left out."], "values": {"plasma_frequency_eV": 5.81, "rms_fermi_velocity_1e5_m_per_s": 6.98, "resistivity_times_mean_free_path_1e-16_ohm_m2": 10.6, "lowest_plasma_frequency_eV": 5.54, "highest_plasma_frequency_eV": 6.03, "resistivity_times_mean_free_path_along_best_axis_1e-16_ohm_m2": 9.9, "resistivity_times_mean_free_path_along_worst_axis_1e-16_ohm_m2": 11.6}, "structure": {"cell": {"a": 5.399, "b": 9.348, "c": 5.383, "beta": 109.55}, "sites": [["Ti", "2a", 0, 0, 0], ["Ti", "4g", 0, 0.3333, 0], ["Ta", "4h", 0, 0.167, 0.5], ["Nb", "2d", 0, 0.5, 0.5], ["C", "4i", 0.2495, 0, 0.7541], ["C", "8j", 0.2477, 0.1677, 0.2462]], "relaxed_in": "r²SCAN", "starting_structure": "a calculated one from the Alexandria database"}, "ground_state": {"method": "r²SCAN", "program": "dft", "energy_above_hull_meV_per_atom": 8, "magnetic_order": "none"}, "notes_on_the_results": {"notes": ["The plasma frequency is 6.03 eV at 8° from the normal to the ab plane, 5.86 at 8° from a and 5.54 along b, with a root mean square of 5.81. On their own k-mesh, these sums have 0.28 states per eV and atom at the Fermi level.", "The resistivity times λ is 9.90 × 10⁻¹⁶ Ω m² at 3° from c, 10.3 at 3° from the normal to the bc plane and 11.6 along b, with a harmonic mean of 10.6."]}, "run_times": {"this_property": ["r²SCAN single point with band energies, 9 runs (12 atoms, 360 k-points): from 12 s (bands at 165 k-points) to 41 s (bands at 1,356 k-points) on 16 vCPUs (AMD EPYC), summing to 3.1 min.", "BoltzTraP2, band interpolation and Boltzmann transport, 3 runs (12 atoms, 8 bands): from 7 s (165 irreducible k-points) to 12 s (1,241 irreducible k-points) on 4 vCPUs (AMD EPYC), summing to 27 s.", "BoltzTraP2, band interpolation and Boltzmann transport (12 atoms, 8 bands, 4,069 irreducible k-points): 45 s on 32 vCPUs (AMD EPYC).", "Together these used 76 vCPU-minutes."]}}